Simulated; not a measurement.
{"formula": "C4H16Cl6N2Sn", "space_group": "Pnnm", "property": "effective masses", "method": {"name": "r²SCAN+rVV10 without spin–orbit coupling or phonons, as the bare bands' conductivity masses, averaged over each edge's carriers at 300 K", "program": "The DFT code and BoltzTraP2 26.3.1", "known_error": "We have no test on crystals of molecules, whose masses depend strongly on the functional, and whose real carriers often hop as small polarons."}, "notes": ["A carrier's mass is the harmonic mean over directions.", "The distance to the next band is the least at one k-point, among the states within 0.1 eV of the edge.", "Values are capped at 50 mₑ. A heavier mass is only rough, and the interpolation's noise can make it far too light.", "The remaining notes are on the crystal's structure and ground state.", "In a crystal of molecules, the gap in r²SCAN+rVV10 was typically 35 to 45% narrower than by G₀W₀ in our tests."], "structure": {"cell": {"a": 7.215, "b": 14.183, "c": 7.103}, "sites": [["N", "4g", 0.3192, 0.3658, 0], ["H", "4g", 0.0551, 0.4281, 0], ["H", "4g", 0.4374, 0.7148, 0], ["H", "8h", 0.0726, 0.3195, 0.1255], ["H", "8h", 0.1396, 0.9045, 0.3852], ["H", "8h", 0.1285, 0.7345, 0.3751], ["Sn", "2a", 0, 0, 0], ["C", "4g", 0.1144, 0.3578, 0], ["C", "4g", 0.4141, 0.2731, 0], ["Cl", "4g", 0.1791, 0.8534, 0], ["Cl", "8h", 0.2013, 0.0637, 0.2467]], "relaxed_in": "r²SCAN+rVV10", "starting_structure": "a calculated one from the Materials Project"}, "values": {"electron_mass_mₑ": 1.2, "electron_masses_by_direction_mₑ": {"along c": 0.7, "along b": 1.4, "along a": 2.5}, "electron_density_of_states_mass_mₑ": 1.2, "effective_density_of_conduction_states_at_300_K_per_cm3": 3.3e+19, "conduction_bottom_at": "Γ", "distance_to_the_next_conduction_band_eV": 0.08, "hole_mass_mₑ": 2.7, "hole_masses_by_direction_mₑ": {"along c": 0.93, "along a": 47, "along b": "over 50"}, "hole_density_of_states_mass_mₑ": 6.0, "effective_density_of_valence_states_at_300_K_per_cm3": 3.7e+20, "valence_top_at": "Γ", "distance_to_the_next_valence_band_eV": 0.0}, "ground_state": {"method": "r²SCAN+rVV10", "program": "dft", "energy_above_hull_meV_per_atom": 66, "magnetic_order": "none"}, "notes_on_the_results": {"notes": ["Holes, whose edge lies at Γ: 0.93 mₑ along c, 46.9 along a and 97 along b, with a harmonic mean of 2.71. Their density-of-states mass, with all bands and valleys, is 6.01 mₑ. At the edge's own wavevector, the next band lies 0.02 eV lower. Among the states within 0.1 eV of the edge, that vertical distance falls to zero."]}, "run_times": {"this_property": ["r²SCAN+rVV10 single point with band energies, 6 runs (58 atoms, 18 k-points): from 15 s (bands at 22 k-points) to 1.8 min (bands at 251 k-points) on 16 vCPUs (Intel Xeon), summing to 6.1 min.", "BoltzTraP2, band interpolation and Boltzmann transport (58 atoms, 10 bands, 380 irreducible k-points): 5 s on 4 vCPUs (AMD EPYC).", "Together these used 97 vCPU-minutes."]}}